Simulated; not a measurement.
{"formula": "Rb3Li2UBr9", "space_group": "P-3m1", "property": "orbital make-up of the electronic states", "method": {"name": "r²SCAN+U (U = 1 eV on uranium), with Löwdin's projections of the states", "program": "dft", "known_error": "We haven't tested it with a U on an f shell, and without a U another choice of orbitals often changes a share by 10 to 60% of itself, and typically moves a centre by 0.1 eV, or by 0.3 for an early metal's d and 0.7 for a metal's p."}, "notes": ["The DFT code projects the states on free atoms' orbitals, made orthogonal by Löwdin's method, and our own script averages over energy, so counts and shares are approximate.", "A shell's centre is the mean energy of the middle 80% of its filled states, over all its element's atoms, and its marks are the means around their 10% and 90% points. Its count includes its share of the bonds, so a formally empty shell has one too.", "Energies are from the valence-band top, and states are counted down to −12 eV, or −17 for Rb 4p, U 6d and Br 4p. A shell may have gaps between its marks, so its centre is a mean and needn't be a level. Weight in a distant band can pull a mark far out, and the centre too.", "The U lowers the filled states of the shell that it acts on and raises the empty ones, so these figures depend on its size.", "In reality the 5f states of U are much changed by spin–orbit coupling and by correlation, which are left out, so their figures are only a rough guide.", "The shares of the highest filled and the lowest empty state are means over any states that are degenerate with them. Those within 0.3 eV can differ, since a flatter band nearby can outweigh that state.", "The rest of the states lies in shells that aren't named, such as most elements' outer s, or in no orbital, as between the atoms. Most metals' empty p shells aren't projected on, so their neighbours' counts and shares take in part of that weight.", "The d shell of U is wide enough to take in part of the neighbours' states, so its weight in the filled states can be too high.", "These states are calculated without spin–orbit coupling, which would split Br 4p and Rb 4p.", "The remaining notes are on the crystal's structure and ground state.", "The ground state's moments on uranium are the spins alone, without the orbital moments that spin–orbit coupling brings. The real moments on uranium, and their order, may be quite different, or they may vanish.", "In our tests on UO₂, CeO₂ and CeF₃, the gap in r²SCAN+U was about 1 to 3 eV too narrow (against the measured gaps in Chen and Kaltsoyannis, J. Phys. Chem. C 126, 11426, 2022; Lukens et al., Chemical Science, 2023; and Itoh et al., Journal of Luminescence, 2009).", "With spin–orbit coupling a gap in r²SCAN+U is usually too narrow, so it needn't be nearer the real one than the gap without.", "r²SCAN+U can choose the wrong magnetic order, or give one to a crystal that really has none."], "caution": "The crystal's structure or ground state is in some doubt; see the notes after the results.", "values": {"filled_shells": {"Rb 4p": {"electrons_per_atom": 6.0, "centre_eV": -9.9, "lower_mark_eV": -10.0, "upper_mark_eV": -9.8}, "U 6d": {"electrons_per_atom": 2.3, "centre_eV": null, "lower_mark_eV": null, "upper_mark_eV": -2.1}, "U 5f": {"electrons_per_atom": 2.8, "centre_eV": -0.8, "lower_mark_eV": -2.0, "upper_mark_eV": -0.1}, "Br 4p": {"electrons_per_atom": 5.5, "centre_eV": -1.7, "lower_mark_eV": -2.9, "upper_mark_eV": -0.6}}, "shares_within_0.3_eV_of_the_valence_band_top_percent": {"Br 4p": 56, "U 5f": 43, "the rest": 1}, "shares_within_0.3_eV_of_the_conduction_band_bottom_percent": {"U 5f": 85, "Br 4p": 13, "the rest": 2}, "shares_of_the_highest_filled_state_percent": {"Br 4p": 52, "U 5f": 48}, "shares_of_the_lowest_empty_state_percent": {"U 5f": 88, "Br 4p": 9, "the rest": 3}, "other_spins_edge_below_the_valence_band_top_eV": 0.16, "other_spins_edge_above_the_conduction_band_bottom_eV": 1.03, "top_and_bottom_have_opposite_spins": false}, "structure": {"cell": {"a": 7.743, "c": 9.768}, "sites": [["Rb", "1a", 0, 0, 0], ["Rb", "2d", "1/3", "2/3", 0.2816], ["Li", "2d", "1/3", "2/3", 0.8864], ["U", "1b", 0, 0, 0.5], ["Br", "3e", 0.5, 0, 0], ["Br", "6i", 0.1679, 0.8321, 0.6667]], "relaxed_in": "r²SCAN+U (U = 1 eV on uranium)", "starting_structure": "a calculated one from the Alexandria database"}, "ground_state": {"method": "r²SCAN+U", "program": "dft", "energy_above_hull_meV_per_atom": 31, "magnetic_order": "ferromagnetic", "kind_of_order_is_decided_in_this_method": false}, "notes_on_the_results": {"notes": ["Part of U 6d lies far down, among the s bands, which pull its lower mark down to −14.3 eV, and can pull its centre too, which comes out at −4.31 eV, so neither is given as a value.", "The highest energy at which Rb 4p holds most of the states is −9.82 eV, and the next band begins 6.00 eV above that.", "The remaining notes are on the crystal's structure and ground state.", "The magnetic order is undecided, since the lowest states are too close to rank with confidence. The spins lie 7.7 Å or more apart and hardly couple, so they would be paramagnetic at all but the lowest temperatures.", "The gap depends on the order: in r²SCAN+U and on the same k-points, another state, with opposed spins and no net moment, has a gap that is 0.10 eV wider.", "The electrons with a U may settle in several states, and this is the lowest that a search found in this cell."]}, "run_times": {"this_property": ["r²SCAN+U single point with density of states (15 atoms, 48 k-points, 486-point k-mesh for the density of states, spin-polarised): 80 s on 16 vCPUs (Intel Xeon)."]}}